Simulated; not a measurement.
{"formula": "MgS2O7", "space_group": "P-1", "property": "point defect", "of": {"defect": "interstitial O"}, "method": {"name": "DD-RSH-CAM supercell at one k-point, with the atoms held where r²SCAN left them after a search in PBEsol, and corrected for its size", "program": "VASP 6.6.1, with our DFT code for the band gap and the permittivities, and pydefect 0.10.1 for the correction"}, "notes": ["Charges from +2 to −2 were calculated, in a supercell of 60 atoms whose images lie 9.6 Å apart. There, at one mean-value k-point, away from Γ, VASP relaxed 16 defect structures with PBEsol, and then, with r²SCAN, the best at each charge that the defect held. A relaxation stops, often at its first step in the second functional, once it is predicted to gain under 4 meV more in the first or 8 meV in the second, and that gain is counted. One that runs out of steps may have up to 50 meV left. The size correction (after Kumagai and Oba) uses a static permittivity of 3.8 to 5.1 by axis.", "Each charge's spin was chosen at a k-point that splits degenerate levels, and in PBEsol unless another came close there, so a higher one may be the true one. Only its likeliest places were calculated, so a lower one may have been missed. Only the nearest neighbours are listed, so longer bonds may be left out.", "The remaining notes are on the crystal's structure and ground state.", "The gap in r²SCAN is typically 20 to 30% too narrow, by our tests."], "caution": "Some of these results are doubtful; see the notes after them.", "structure": {"cell": {"a": 4.912, "b": 6.978, "c": 8.241, "alpha": 92.39, "beta": 94.72, "gamma": 105.92}, "sites": [["Mg", "1a", 0, 0, 0], ["Mg", "1h", 0.5, 0.5, 0.5], ["S", "2i", 0.0032, 0.6427, 0.2661], ["S", "2i", 0.3689, 0.7506, 0.811], ["O", "2i", 0.0885, 0.8072, 0.1643], ["O", "2i", 0.1597, 0.3208, 0.6034], ["O", "2i", 0.159, 0.8596, 0.8199], ["O", "2i", 0.2175, 0.5245, 0.8624], ["O", "2i", 0.2308, 0.5571, 0.3155], ["O", "2i", 0.3969, 0.1894, 0.0633], ["O", "2i", 0.4464, 0.7294, 0.6469]], "relaxed_in": "r²SCAN", "starting_structure": "a calculated one from the Materials Project"}, "values": {"host_band_gap_eV": 11.44, "stable_charges": null, "transition_levels": [{"charges": "+1/-1", "above_valence_band_eV": null, "below_conduction_band_eV": null}, {"charges": "-1/-2", "above_valence_band_eV": 5.43, "below_conduction_band_eV": 6.01}]}, "ground_state": {"method": "r²SCAN", "program": "our DFT code", "energy_above_hull_meV_per_atom": 0, "magnetic_order": "none"}, "notes_on_the_results": {"notes": ["VASP then ran DD-RSH-CAM on five of the defect's structures and on the perfect cell, with the atoms held. Those are the states that were stable in r²SCAN or might become so, and the hybrid hasn't tested any other charge. The valence-band top is the perfect cell's highest level, moved by r²SCAN's step from its k-point to the true top, and the gap of 11.4 eV is DD-RSH-CAM's by our DFT code. DD-RSH-CAM's share of exact exchange falls from 100% at short range to 45% at long range, which is the inverse of the crystal's electronic permittivity, and is half way between at 0.3 Å.", "The study in r²SCAN has these doubts. The closed shell at a charge of 0 came out unstable beside a stable open one, from whose structure it wasn't started. So a lower form or spin of it may have been missed, and its energy and levels aren't settled. By this method a hole also traps itself in the perfect crystal, by 1.07 eV, so no more than the rest of its depth binds it to the defect. The hybrid ran only on its structures, so a level beside a charge of 0 isn't settled here either.", "As the Fermi level rises through the gap, the defect's charge seems to go from +1 to −1, then −2. (+1/−1) isn't settled, and came out 4.20 eV above the valence-band top and 7.24 eV below the conduction-band bottom. It takes more than one electron at once (negative U), and there the charge 0 lies 0.83 eV higher. (−1/−2) lies 5.43 eV above the valence-band top and 6.01 eV below the conduction-band bottom.", "Counting from the valence-band top, the study from r²SCAN's energies, in HSE06's gap of 7.9 eV, has (+1/−1) unsettled at 1.40 eV; (−1/−2) at 4.50 eV. That puts (−1/−2) 3.37 eV below HSE06's conduction-band bottom. That study's energy at a charge of −1 isn't plain r²SCAN's, whose self-interaction tends to spread a carrier. The trapped hole's energy is taken from its orbital, as calculated in the same structure without that carrier. Not all of that study's levels are settled.", "At a charge of −2, it has 1 S at 1.44 Å, and one S atom has moved 1.1 Å towards it. At a charge of −1, with one unpaired electron and 93% of the atoms' spin on two O, it has 1 S at 1.49 Å, and one S atom has moved 0.8 Å towards it. At a charge of +1, with one unpaired electron and 86% of the atoms' spin on one O, it has 1 O at 1.33 Å.", "At a charge of −2, DD-RSH-CAM leaves a force of 2.3 eV/Å, net of any in the perfect cell, on an atom, so that state might gain up to some tenths of an eV by relaxing. With self-interaction taken out, the study in r²SCAN traps a hole 4.50 eV from the valence-band top, at a charge of −1. Methods can differ by half an eV or more on such a carrier, even on one structure.", "In the study in r²SCAN, the last electron at a charge of −2 is bound hardly more deeply, if at all, than one that traps itself in the perfect crystal, which gains 3.31 eV with its self-interaction avoided. So it may belong or pass to the host, and that charge may not be stable. In our tests on nine oxides of Zn, Cd or main-group metals, DD-RSH-CAM's gap was always wider than the measured one, by 0.7 eV on average. So this gap may be too wide, and levels may lie nearer one edge or both than is given."], "on_the_method": {"known_error": "This sort of defect wasn't checked systematically, but donors' levels deeper than 0.1 eV were 0.4 eV from measured ones on average, and anion vacancies' 0.2 eV."}}, "run_times": {"this_property": ["Our DFT code, r²SCAN DFPT permittivity and Born charges with their ground state (20 atoms, 40 k-points, further k-points of its own for the field's response): 28 s on 16 vCPUs (Intel Xeon).", "Our DFT code, RPA@r²SCAN dielectric matrix at one q-point with its ground state (20 atoms, 4 k-points, 1,127 empty bands, 150 eV screening cutoff): 20 s on 16 vCPUs (AMD EPYC).", "Our DFT code, DD-RSH-CAM single point (20 atoms, 24 k-points): 68 s on 16 vCPUs (AMD EPYC).", "Our DFT code, r²SCAN single point (20 atoms, 40 k-points): 12 s on 4 vCPUs (Intel Xeon 6975P-C).", "Our DFT code, HSE06 single point (20 atoms, 24 k-points): 55 s on 16 vCPUs (Intel Xeon).", "Our DFT code, r²SCAN single point with band energies (20 atoms, 72 k-points, bands at 4 k-points): 14 s on 4 vCPUs (AMD EPYC 9R45).", "Our DFT code, r²SCAN DFPT Γ-point phonons, permittivity and Born charges with their ground state (20 atoms, 40 k-points, further k-points of its own for the field's response): 4 s on one H100 GPU.", "pydefect, finite-size charge corrections, 26 runs: 1 to 4 s each on 4 vCPUs, summing to 58 s.", "Its runs, timed or not, include those on the perfect crystal, and the semilocal search for the defect's structures."]}}